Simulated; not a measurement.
{"layers_of": "Cp", "formula": "C5H5", "series": "Only the coverage changes.", "abbreviations": {"Cp": "cyclopentadienyl, C5H5"}, "face": "Ni(111)", "about": "Part of a network of reactions for the thermal atomic layer deposition of Ni on itself. The slab was cut from the crystal at rev-vdW-DF2's lattice (a = 3.497 Å), and is 6.1 Å thick, with its lowest 50% of atoms held. It's a magnet in rev-vdW-DF2, with up to 0.7 μB on an atom, and the learned potentials that proposed its structures take no spin. In rev-vdW-DF2's tests of this slab with Cl, CO and an adatom, a finer k-mesh than the energies' moved an energy of adsorption by up to 0.01 eV (0.8%), a wider cell (where the site was the same) by 0.007 eV (0.4%), and more held layers by 0.01 eV (0.6%), where the percentages are of those energies' mean size. r²SCAN+rVV10 makes the clean slab a stronger magnet than rev-vdW-DF2 does (0.81 μB an atom against 0.65), and can stand apart on it: counted from CH₄ and H₂, it puts a C atom 0.48 eV higher, against at most 0.13 on the pure metals without spin.", "method": "Plane-wave PAW DFT in our DFT code. rev-vdW-DF2 made the structures and vibrations, from starts that learned potentials proposed, and r²SCAN+rVV10, optB88-vdW and RPBE are single points on those structures. optB88-vdW is close kin to rev-vdW-DF2, so their agreement shows little. RPBE has no dispersion, so it binds large fragments too weakly, to the slab and to each other. A star marks what is adsorbed. Energies are electronic, with no zero-point energy unless they say so. PET-MAD ran with D3 dispersion. The slab is Ni100, with its lowest 50 atoms held, in a cell of 1.32 nm² by 25 Å, with a dipole correction. Its k-mesh is 2×2 shifted for structures and 2×2 shifted for energies, which are extrapolated from a Gaussian smearing of 0.2 eV. Each energy had a search for lower electronic states. rev-vdW-DF2's also tested for a magnet, and the other methods have spin only where it found one. Each layer is the lowest that was found with every copy whole and touching the slab, and with no atom of the slab over about 1.8 Å from its site. It has to repeat with the cell, so an order that doesn't fit is missed. Copies may not come within bonding distance, of about 1.25 single bonds, except by metal, Si or B atoms, or as bare P. Nothing here tests a layer against breaking up, or against a compound of the film. The cell holds only a few copies, and some counts can't pack evenly in it. So where the binding jumps, and by how much, depends on the cell as well as on the ligand. ", "known_errors": ["Against 9 binding energies of H, O and small molecules on Ru, Rh and Ir, derived from measurements, the mean absolute error was 0.33 eV (29% of the mean size) in rev-vdW-DF2, 0.49 (43%) in r²SCAN+rVV10, 0.33 (29%) in optB88-vdW and 0.29 (25%) in RPBE. In rev-vdW-DF2, all of them were too strong. RPBE's error is mostly that of NH₃ and two alkanes, which it binds too weakly or not at all. In rev-vdW-DF2, 7 differences between them of over 0.2 eV (0.61 on average) were 25% off, and 100% had the right sign. So rev-vdW-DF2 missed our pass mark (0.2 eV and 25%, with differences under 50% off and 85% right in sign). Trends between faces are barely tested. No measured case had a halogen, a precursor or a large ligand, or was on Mo or a compound.", "Against the 7 densest layers seen in vacuum on Ru and Rh, the mean absolute error was 0.10 of a layer (17% of the mean size) in rev-vdW-DF2, 0.14 (23%) in r²SCAN+rVV10, 0.10 (17%) in optB88-vdW and 0.08 (14%) in RPBE. Ours end where one more molecule binds by under 30 kT, partly at assumed temperatures, and Cl's and Br's were 56% and 31% too dense in rev-vdW-DF2, though slow sticking may limit the measured ones. Against 2 measured falls of binding with coverage on Ru, the mean absolute error was 0.18 eV (41% of the mean size) in rev-vdW-DF2, 0.15 (34%) in r²SCAN+rVV10, 0.18 (40%) in optB88-vdW and 0.07 (16%) in RPBE. So rev-vdW-DF2 met our pass mark (20% in the layers, and 0.2 eV and 50% in the falls). No measured case was of a large ligand, or on Mo or a compound.", "For 42 random fragments and faces, a search twice as long from another seed differed by 0.010 eV a copy on average over 216 counts (4% of their mean change with coverage), and 0.24 at worst, where no atom of the slab had moved by over 0.8 Å. Where one had, it was 0.037 eV a copy on average over 69 counts (11% of their mean change with coverage), and 0.23 at worst.", "In 54 random cases with no spin in the narrower cells, VASP's r²SCAN+rVV10 gave the changes in a copy's mean energy with coverage within 0.011 eV of this program's on average (2.4% of their mean size), and 0.05 eV at worst."], "search": "At each count the learned potential PET-MAD began 64 to 96 relaxations, of ordered and random arrangements and of changes to the lowest. Another learned potential also ranked the lowest, with short anneals. DFT relaxed up to 4 of each count, and a lower one may exist.", "reaction": "5 CH4(g) → (Cp)* + 7.5 H2(g)", "how_to_read": "A further copy's energy is the mean for those added since the row before. Structures have z from the clean slab's highest atom, and leave out H. Distances between copies leave out H.", "clean_face_in_rev-vdW-DF2": {"sides_Å": [[12.36, 0.0], [-6.18, 10.71]], "repeats_of_its_smallest_cell": 25, "work_function_eV": 5.34, "highest_atoms_Å": "Ni 1.24 0.71 -2.00; Ni 0.00 2.85 -2.00; Ni -1.23 5.00 -2.00; Ni -2.47 7.14 -2.00; Ni -3.71 9.28 -2.00; Ni 3.71 0.71 -2.00; Ni 2.47 2.85 -2.00; Ni 1.24 5.00 -2.00; Ni 0.00 7.14 -2.00; Ni -1.24 9.28 -2.00; Ni 6.18 0.71 -2.00; Ni 4.95 2.85 -2.00; Ni 3.71 5.00 -2.00; Ni 2.47 7.14 -2.00; Ni 1.24 9.28 -2.00; Ni 8.66 0.71 -2.00; Ni 7.42 2.85 -2.00; Ni 6.18 5.00 -2.00; Ni 4.95 7.14 -2.00; Ni 3.71 9.28 -2.00; Ni 11.13 0.71 -2.00; Ni 9.89 2.85 -2.00; Ni 8.66 5.00 -2.00; Ni 7.42 7.14 -2.00; Ni 6.18 9.28 -2.00; Ni 0.00 0.00 0.00; Ni -1.24 2.14 0.00; Ni -2.48 4.28 0.00; Ni -3.71 6.43 0.00; Ni -4.95 8.57 0.00; Ni 2.47 0.00 0.00; Ni 1.23 2.14 0.00; Ni 0.00 4.28 0.00; Ni -1.24 6.43 0.00; Ni -2.47 8.57 0.00; Ni 4.94 0.00 0.00; Ni 3.71 2.14 0.00; Ni 2.47 4.28 0.00; Ni 1.23 6.43 0.00; Ni 0.00 8.57 0.00; Ni 7.42 0.00 0.00; Ni 6.18 2.14 0.00; Ni 4.94 4.28 0.00; Ni 3.71 6.43 0.00; Ni 2.47 8.57 0.00; Ni 9.89 0.00 0.00; Ni 8.65 2.14 0.00; Ni 7.42 4.28 0.00; Ni 6.18 6.43 0.00; Ni 4.94 8.57 0.00"}, "layers": [{"copies": 1, "per_nm²": 0.8, "each_further_copy_eV": {"rev-vdW-DF2": 4.12, "r²SCAN+rVV10": 4.71, "optB88-vdW": 4.22, "RPBE": 6.11, "range": "1.99 eV, 42% of their mean size (0.59 eV without RPBE)", "signs": "agree"}, "in_rev-vdW-DF2": {"copies_by_their_bonds": {"C to 1 Ni (×5)": 1}, "bonds_to_the_slab_Å": {"C–Ni": "1.99 to 2.11"}, "mean_bader_charge_e": -0.27, "work_function_eV": 4.64, "moment_of_the_cell_μB": {"clean": 64.57, "with_it": 63.01}, "largest_move_of_a_slab_atom_Å": 0.14, "structure_Å": "C 10.38 1.78 2.03; C 9.02 2.32 2.02; C 9.14 3.78 2.02; C 10.53 4.13 2.04; C 11.31 2.88 2.04"}}, {"copies": 2, "per_nm²": 1.5, "each_further_copy_eV": {"rev-vdW-DF2": 4.28, "r²SCAN+rVV10": 4.89, "optB88-vdW": 4.35, "RPBE": 6.31, "range": "2.03 eV, 41% of their mean size (0.61 eV without RPBE)", "signs": "agree"}, "mean_of_all_copies_eV": {"rev-vdW-DF2": 4.2, "r²SCAN+rVV10": 4.8, "optB88-vdW": 4.29, "RPBE": 6.21}, "in_rev-vdW-DF2": {"copies_by_their_bonds": {"C to 1 Ni (×5)": 2}, "bonds_to_the_slab_Å": {"C–Ni": "1.99 to 2.11"}, "to_the_nearest_other_copy_Å": "4.03", "mean_bader_charge_e": -0.33, "work_function_eV": 4.16, "moment_of_the_cell_μB": {"clean": 64.57, "with_it": 61.7}, "largest_move_of_a_slab_atom_Å": 0.14, "structure_Å": "C -1.95 6.22 2.04; C -0.53 5.97 2.03; C -0.32 4.52 2.01; C -1.64 3.89 2.02; C -2.64 4.92 2.04; C 5.65 4.75 2.03; C 4.24 4.47 2.04; C 3.52 5.75 2.04; C 4.51 6.80 2.03; C 5.84 6.20 2.01"}}, {"copies": 3, "per_nm²": 2.3, "each_further_copy_eV": {"rev-vdW-DF2": 4.38, "r²SCAN+rVV10": 5.01, "optB88-vdW": 4.45, "RPBE": 6.43, "range": "2.05 eV, 40% of their mean size (0.63 eV without RPBE)", "signs": "agree"}, "mean_of_all_copies_eV": {"rev-vdW-DF2": 4.26, "r²SCAN+rVV10": 4.87, "optB88-vdW": 4.34, "RPBE": 6.28}, "in_rev-vdW-DF2": {"copies_by_their_bonds": {"C to 1 Ni (×5)": 3}, "bonds_to_the_slab_Å": {"C–Ni": "1.99 to 2.10"}, "to_the_nearest_other_copy_Å": "3.99", "mean_bader_charge_e": -0.38, "work_function_eV": 3.79, "moment_of_the_cell_μB": {"clean": 64.57, "with_it": 60.24}, "largest_move_of_a_slab_atom_Å": 0.14, "structure_Å": "C -0.51 5.95 2.03; C -0.33 4.49 2.01; C -1.67 3.89 2.03; C -2.65 4.95 2.05; C -1.93 6.23 2.04; C 5.42 6.05 2.03; C 4.06 6.61 2.01; C 4.21 8.07 2.03; C 5.62 8.39 2.04; C 6.37 7.13 2.04; C 2.99 -0.51 2.04; C 4.46 -0.48 2.04; C 4.88 0.90 2.02; C 3.68 1.75 2.01; C 2.52 0.85 2.03"}}, {"copies": 4, "per_nm²": 3.0, "each_further_copy_eV": {"rev-vdW-DF2": 4.73, "r²SCAN+rVV10": 5.3, "optB88-vdW": 4.82, "RPBE": 7.15, "range": "2.42 eV, 44% of their mean size (0.57 eV without RPBE)", "signs": "agree"}, "mean_of_all_copies_eV": {"rev-vdW-DF2": 4.38, "r²SCAN+rVV10": 4.98, "optB88-vdW": 4.46, "RPBE": 6.5}, "in_rev-vdW-DF2": {"copies_by_their_bonds": {"C to 1 Ni (×5)": 4}, "bonds_to_the_slab_Å": {"C–Ni": "1.98 to 2.18"}, "to_the_nearest_other_copy_Å": "3.32 to 3.43", "mean_bader_charge_e": -0.44, "work_function_eV": 3.6, "moment_of_the_cell_μB": {"clean": 64.57, "with_it": 59.39}, "largest_move_of_a_slab_atom_Å": 0.15, "structure_Å": "C 1.08 7.06 1.98; C 1.42 5.66 1.99; C 0.19 4.87 2.01; C -0.92 5.83 2.03; C -0.39 7.17 1.98; C 4.51 1.81 2.03; C 4.83 0.38 2.00; C 3.56 -0.34 1.97; C 2.48 0.63 2.03; C 3.08 1.96 2.06; C 6.38 5.81 1.99; C 6.02 7.21 1.99; C 7.24 8.02 2.01; C 8.37 7.07 2.03; C 7.85 5.72 1.99; C 8.82 1.81 2.00; C 9.11 0.37 2.03; C 10.54 0.18 2.06; C 11.17 1.51 2.04; C 10.11 2.49 1.99"}}, {"copies": 5, "per_nm²": 3.8, "each_further_copy_eV": {"rev-vdW-DF2": 7.53, "r²SCAN+rVV10": 8.01, "optB88-vdW": 7.34, "RPBE": 9.25, "range": "1.91 eV, 24% of their mean size (0.67 eV without RPBE)", "signs": "agree"}, "mean_of_all_copies_eV": {"rev-vdW-DF2": 5.01, "r²SCAN+rVV10": 5.58, "optB88-vdW": 5.04, "RPBE": 7.05}, "in_rev-vdW-DF2": {"copies_by_their_bonds": {"C to 1 Ni (×5)": 2, "C to 1 Ni": 1, "C to 1 Ni; C to 2 Ni; H to 1 Ni": 1, "C to 1 Ni (×4); C to 2 Ni": 1}, "bonds_to_the_slab_Å": {"C–Ni": "1.96 to 2.35", "H–Ni": "1.75"}, "to_the_nearest_other_copy_Å": "2.95 to 3.30", "mean_bader_charge_e": -0.38, "work_function_eV": 4.0, "moment_of_the_cell_μB": {"clean": 64.57, "with_it": 60.31}, "largest_move_of_a_slab_atom_Å": 0.22, "structure_Å": "C 3.11 6.99 2.03; C 4.54 6.82 2.02; C 5.15 8.14 1.95; C 4.07 9.12 1.86; C 2.80 8.41 1.95; C 1.50 3.22 4.11; C 2.51 2.22 3.90; C 3.26 2.58 2.80; C 2.74 3.83 2.26; C 1.63 4.19 3.15; C -1.25 1.39 3.34; C -0.47 0.23 3.50; C 0.53 0.20 2.51; C 0.42 1.41 1.73; C -0.75 2.13 2.25; C -2.69 7.75 2.02; C -2.09 9.06 2.03; C -0.63 8.89 2.02; C -0.36 7.46 1.99; C -1.63 6.74 2.01; C 8.60 3.21 2.00; C 7.47 4.14 1.97; C 6.25 3.35 1.95; C 6.62 1.95 2.03; C 8.08 1.86 2.05"}}], "denser_layers": "The search stopped once further copies bound over 3.5 eV more weakly than a lone one on PET-MAD. The last rows may lie past any real saturation.", "lower_structures": ["In rev-vdW-DF2, with 5 in the cell, a start in which a copy rose out of contact with the slab ended 0.77 eV a cell lower, so that layer is at best metastable."], "whether_the_methods_agree_on_further_copies": {"margin_eV": 0.05, "on_each_member's_sign": {"agree": 5, "disagree": 0}, "on_each_pair's_order": {"agree": 10, "disagree": 0}}, "doubts": ["Some of these results are doubtful; see the notes after them."], "notes_on_the_results": {"doubts": ["The layer of 3 changes the cell's moment by -4.3 μB in rev-vdW-DF2, but by -1.9 in r²SCAN+rVV10, so their magnetic states may differ.", "The layer of 5 changes the cell's moment by -4.3 μB in rev-vdW-DF2, but by -2.1 in r²SCAN+rVV10, so their magnetic states may differ."]}, "run_times": ["a search for a fragment's layers with the learned potential PET-MAD (150 atoms): 3,393 s on 16 vCPUs (Intel Xeon).", "anneals by molecular dynamics, and relaxations with a learned potential, and not DFT, 5 runs (110 to 150 atoms): 124 to 182 s each on one shared H100.", "relaxations with a learned potential, and not DFT, 5 runs (110 to 150 atoms): 1 to 3 s each on one shared H100.", "rev-vdW-DF2 relaxation of a slab in our DFT code, 21 runs (100 to 150 atoms): 188 to 2,653 s each on 16 vCPUs (AMD EPYC, Intel Xeon).", "rev-vdW-DF2 single point on a slab in our DFT code, with a search for lower electronic states, 7 runs (100 to 150 atoms): 286 to 874 s each on 16 vCPUs (AMD EPYC, Intel Xeon).", "r²SCAN+rVV10 single point on a slab in our DFT code, with a search for lower electronic states, 6 runs (100 to 150 atoms): 732 to 1,875 s each on 16 vCPUs (AMD EPYC, Intel Xeon).", "optB88-vdW single point on a slab in our DFT code, with a search for lower electronic states, 6 runs (100 to 150 atoms): 263 to 1,028 s each on 16 vCPUs (AMD EPYC, Intel Xeon).", "RPBE single point on a slab in our DFT code, with a search for lower electronic states, 6 runs (100 to 150 atoms): 236 to 389 s each on 16 vCPUs (AMD EPYC, Intel Xeon)."]}